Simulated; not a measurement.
{"formula": "Rb2BaU2S7", "space_group": "I4/mmm", "property": "refractive index and optical absorption", "method": {"name": "r²SCAN+rVV10 by independent particles, moved to HSE06's gap, without excitons, local fields, phonons or spin–orbit coupling", "program": "dft", "known_error": "We have no test on magnets, and in our tests on 54 other crystals with direct gaps over 1.2 eV, it missed the refractive index measured below the gap by 3% on average."}, "notes": ["In a magnet one shift for all transitions is crude, and those within an ion's own shell, which colour many such crystals, are missing. With uranium, spin–orbit coupling could lower the edge by anything from almost nothing to about 1.2 eV, and no value from this spectrum is corrected for that. If p, d or f levels of uranium form a band edge, spin–orbit coupling mixes them, which can brighten a weak or forbidden transition, though not one that parity forbids. r²SCAN+rVV10 misplaces the f levels of uranium, so the transitions from or to them are unreliable.", "Spin–orbit coupling, which is left out, splits a partly filled f shell, and may change the gap and this spectrum markedly.", "The onsets share the error of HSE06's gap. We have no test on such magnets, and in our tests on four magnetic dioxides of actinides HSE06 missed the measured gap by 0.3 eV on average.", "The remaining notes are on the crystal's structure and ground state.", "A partly filled 5f shell has several states in r²SCAN, and a calculation can end in one that is up to 0.1 eV per atom above the lowest, with another gap and another ranking of the magnetic orders.", "The ground state's moments on uranium are the spins alone, without the orbital moments that spin–orbit coupling brings. The real moments on uranium, and their order, may be quite different, or they may vanish.", "r²SCAN puts the filled 5f levels of uranium too high and the empty ones too low, so the real gap may be much wider than r²SCAN's.", "With spin–orbit coupling a gap in r²SCAN+rVV10 is usually too narrow, so it needn't be nearer the real one than the gap without.", "r²SCAN+rVV10 can choose the wrong magnetic order, or give one to a crystal that really has none."], "caution": "Some of these results are doubtful; see the notes after them.", "structure": {"cell": {"a": 5.205, "c": 26.558}, "sites": [["Rb", "4e", 0, 0, 0.1845], ["Ba", "2a", 0, 0, 0], ["U", "4e", 0, 0, 0.4017], ["S", "2b", 0, 0, 0.5], ["S", "4e", 0, 0, 0.3094], ["S", "8g", 0, 0.5, 0.0879]], "relaxed_in": "r²SCAN+rVV10", "starting_structure": "a calculated one from the Alexandria database"}, "values": {"refractive_index_at_long_wavelengths": 2.43, "electronic_permittivity": 5.91, "refractive_index_at_589_nm": 2.85, "refractive_index_at_589_nm_by_polarisation": {"across c": 2.87, "along c": 2.83}, "birefringence_at_long_wavelengths": 0.066, "birefringence_at_589_nm": 0.04, "abbe_number": null, "onset_of_direct_absorption_at_1_per_μm_eV": 2.25, "onset_above_band_gap_eV": 0.23, "onset_of_direct_absorption_at_10_per_μm_eV": 2.43, "direct_absorption_at_589_nm_per_μm": 0.61, "efficiency_of_an_ideal_solar_cell_0.5_μm_thick_by_direct_absorption_percent": 17.7}, "ground_state": {"method": "r²SCAN+rVV10", "program": "dft", "energy_above_hull_meV_per_atom": 0, "magnetic_order": "antiferromagnetic", "kind_of_order_is_decided_in_this_method": false}, "notes_on_the_results": {"notes": ["Every transition is moved up by 0.83 eV, which makes the least direct gap 2.03 eV, as in HSE06. That is also its band gap, to within 0.02 eV.", "The transition across r²SCAN+rVV10's least direct gap is forbidden or nearly so: its Kane energy 2|p|²/m is under 0.01 eV. The first transition at that point whose mean Kane energy is 1 eV or more lies 0.73 eV higher.", "The polarisations' onsets lie close together: their spread, from where one reaches 1 per μm to where all do, is 0.06 eV.", "Up to 9 eV, the mean ε₂, smoothed by 0.1 eV, has peaks of 5.3 at 2.6 eV, 4.6 at 3.8 eV, 4.5 at 5.1 eV and 6.3 at 6.2 eV.", "Light of 589 nm lies above the direct gap, so the index there is the real part of a complex one, which we haven't tested and which can change fast with the wavelength. The mean index rises by 0.3173 from 656 to 486 nm, for an Abbe number of 5.9, which doesn't count, since the crystal absorbs at or near those wavelengths.", "Sunlight (AM1.5G) offers 14.1 mA/cm² above the band gap of 2.02 eV, of which a film 500 nm thick on a mirror, with no reflection at its front, absorbs 11.2. With only the radiative loss of a perfect absorber with that gap, a film's efficiency would be 17.7%.", "The remaining notes are on the crystal's structure and ground state.", "Its orders lie further apart than couplings of spins could put them, mostly by their fillings of the 5f orbitals, so the order is in doubt."]}, "run_times": {"this_property": ["HSE06 single point with band energies, 2 runs (24 atoms, 15 k-points, bands at 7 k-points, spin-polarised): 8.7 to 11 min each on 32 vCPUs (Intel Xeon).", "PBEsol+U single point, 2 runs (24 atoms, 6 k-points, spin-polarised): 60 to 61 s each on 4 vCPUs (Intel Xeon).", "PBEsol+U search for the lowest filling of the orbitals (24 atoms, 6 k-points, spin-polarised, light settings): 50 s on 4 vCPUs (Intel Xeon).", "r²SCAN+rVV10 single point with independent-particle optics, 2 runs (24 atoms, 75 k-points, spin-polarised): 75 s (1 k-point for the optics, 96 empty bands) and 19 min (184 empty bands, k·p interpolation between the k-points) on 16 vCPUs.", "Together these used 16 vCPU-hours."]}}